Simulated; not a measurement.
{"formula": "MnRhTiTe4", "space_group": "P1", "property": "orbital make-up of the electronic states", "method": {"name": "r²SCAN, with Löwdin's projections of the states", "program": "our DFT code", "known_error": "In our tests on 61 crystals, our DFT code and VASP agreed within 0.05 eV on a centre and 1 point on a share nine times in ten, but another choice of orbitals often changes a share by 10 to 60% of itself, and typically moves a centre by 0.1 eV, or by 0.3 for an early metal's d and 0.7 for a metal's p."}, "notes": ["Our DFT code projects the states on free atoms' orbitals, made orthogonal by Löwdin's method, and our own script averages over energy, so counts and shares are approximate.", "A shell's centre is the mean energy of the middle 80% of its filled states, over all its element's atoms, and its marks are the means around their 10% and 90% points. Its count includes its share of the bonds, so a formally empty shell has one too.", "Energies are from the Fermi level, and states are counted down to −12 eV, or −17 for Ti 3d, Te 5s and Te 5p. A shell may have gaps between its marks, so its centre is a mean and needn't be a level. Weight in a distant band can pull a mark far out, and the centre too.", "Densities of states are of both spins, and are converged to about 5%, except beside narrow peaks and in dips. Those at the Fermi level are averaged over about 0.1 eV, so beside a steep edge they take in its tail.", "The rest of the states lies in shells that aren't named, such as most elements' outer s, or in no orbital, as between the atoms. Most metals' empty p shells aren't projected on, so their neighbours' counts and shares take in part of that weight.", "These states are calculated without spin–orbit coupling, which would split Te 5p.", "The remaining notes are on the crystal's structure and ground state.", "r²SCAN can give a metal moments that are too large, or that the real one lacks, and can choose the wrong order."], "caution": "The crystal's structure or ground state is in some doubt; see the notes after the results.", "values": {"filled_shells": {"Mn 3d": {"electrons_per_atom": 5.4, "centre_eV": -3.82, "lower_mark_eV": -4.9, "upper_mark_eV": -1.9}, "Rh 4d": {"electrons_per_atom": 8.3, "centre_eV": -2.94, "lower_mark_eV": -4.9, "upper_mark_eV": -1.4}, "Ti 3d": {"electrons_per_atom": 2.9, "centre_eV": -2.22, "lower_mark_eV": -5.8, "upper_mark_eV": -0.4}, "Te 5s": {"electrons_per_atom": 1.8, "centre_eV": -11.89, "lower_mark_eV": -12.7, "upper_mark_eV": -8.9}, "Te 5p": {"electrons_per_atom": 4.4, "centre_eV": -3.57, "lower_mark_eV": -5.6, "upper_mark_eV": -1.3}}, "states_at_the_fermi_level_per_eV_per_atom": 0.36, "mean_states_per_eV_per_atom_in_ranges_from_the_fermi_level": {"−1.5 to 0 eV": 0.45, "−0.3 to 0 eV": 0.34, "0 to 0.3 eV": 0.48, "0 to 1.5 eV": 0.87}, "shares_at_the_fermi_level_percent": {"Te 5p": 33, "Rh 4d": 31, "Ti 3d": 17, "Mn 3d": 9, "Te 5s": 4, "the rest": 7}, "states_at_the_fermi_level_per_eV_per_atom_of_its_element": {"Mn 3d": 0.22, "Rh 4d": 0.77, "Ti 3d": 0.42, "Te 5s": 0.024, "Te 5p": 0.2}}, "structure": {"cell": {"a": 6.717, "b": 7.525, "c": 7.854, "alpha": 74.72, "beta": 89.91, "gamma": 64.64}, "sites": [["Mn", "1a", 0, 0, 0], ["Mn", "1a", 0.0171, 0.9841, 0.5147], ["Rh", "1a", 0.7116, 0.5052, 0.3778], ["Rh", "1a", 0.7239, 0.5083, 0.8788], ["Ti", "1a", 0.3153, 0.4912, 0.15], ["Ti", "1a", 0.3147, 0.4931, 0.6123], ["Te", "1a", 0.0163, 0.2817, 0.1874], ["Te", "1a", 0.016, 0.2872, 0.6798], ["Te", "1a", 0.4749, 0.7666, 0.0625], ["Te", "1a", 0.48, 0.7642, 0.5645], ["Te", "1a", 0.5453, 0.24, 0.9443], ["Te", "1a", 0.5647, 0.2137, 0.4516], ["Te", "1a", 0.9735, 0.7163, 0.3236], ["Te", "1a", 0.9935, 0.7039, 0.8306]], "relaxed_in": "r²SCAN", "starting_structure": "a calculated one from the Open Quantum Materials Database"}, "ground_state": {"method": "r²SCAN", "program": "our DFT code", "energy_above_hull_meV_per_atom": 79, "magnetic_order": "ferrimagnetic", "kind_of_order_is_decided_in_this_method": false}, "notes_on_the_results": {"notes": ["Within 1.5 eV of the Fermi level the density of states, per eV and atom and averaged over about 0.1 eV, is highest (1.22) at +1.15 eV. Within 1.5 eV of the Fermi level it is lowest (0.21) at −0.50 eV.", "The remaining notes are on the crystal's structure and ground state.", "The crystal's relaxation began in space group Cm with 7 atoms in the primitive cell, and didn't keep that symmetry.", "The magnetic order is undecided, since the lowest states are too close to rank with confidence."]}, "run_times": {"this_property": ["Our DFT code, r²SCAN single point with density of states (14 atoms, 180 k-points, 990-point k-mesh for the density of states, spin-polarised): 13 min on 16 vCPUs (AMD EPYC)."]}}